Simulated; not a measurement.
{"formula": "AlAs", "space_group": "F-43m", "property": "the gap and the moments in a hybrid functional", "method": {"name": "a hybrid functional, starting from the crystal as relaxed in r²SCAN", "program": "dft", "settings": {"hybrid": "r2SCANh"}, "run_in": "r²SCANh", "as_run": ["The DFT code calculated the crystal as relaxed in r²SCAN, with no atom moved, in r²SCANh, which has 10% exact exchange at every range, with the rest of exchange and correlation from r²SCAN."], "in_general": "Bands and any moments are made self-consistent in the hybrid from the ground state's magnetic order, with atoms held and without spin–orbit coupling. The less a crystal screens, the more exact exchange it needs. In our tests against 125 nonmagnetic solids' measured gaps, HSE06 was mostly nearer where PBE0 gave under 5 eV, which averaged 0.5 too wide. PBE0 was nearer above. Beyond 6.5 eV both fell short. The DFT code gives the levels and the moments, and our own scripts find the band edges among them."}, "notes": ["The DFT code calculated the crystal as relaxed in r²SCAN, with no atom moved, in r²SCANh, which has 10% exact exchange at every range, with the rest of exchange and correlation from r²SCAN."], "structure": {"cell": {"a": 5.678}, "sites": [["Al", "4a", 0, 0, 0], ["As", "4c", 0.25, 0.25, 0.25]], "relaxed_in": "r²SCAN", "starting_structure": "a measured one from the Crystallography Open Database"}, "values": {"band_gap_by_r²SCANh_in_eV": 2.26}, "notes_on_the_results": {"notes": ["Band gap (r²SCANh): 2.26 eV, indirect, from Γ to X. The least direct gap is 3.11 eV, at Γ. r²SCAN's own gap is 1.81 eV, and its least direct gap is 2.63 eV."]}, "run_times": {"this_calculation": ["r²SCANh single point with band energies (2 atoms, 6×6×6 k-mesh, bands at 1 k-point): 4 s on 16 vCPUs (Intel Xeon)."]}}